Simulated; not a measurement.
{"formula": "TlBa2LaSe4", "space_group": "P2/m", "property": "refractive index and optical absorption", "method": {"name": "r²SCAN+rVV10 by independent particles, moved to HSE06's gap, without excitons, local fields, phonons or spin–orbit coupling", "program": "dft", "known_error": "In our tests on 54 crystals with direct gaps over 1.2 eV, it missed the refractive index measured below the gap by 3% on average, while Abbe numbers were about a quarter too high, and absorption near the edge was often only half the measured."}, "notes": ["If p, d or f levels of Tl form a band edge, spin–orbit coupling mixes them, which can brighten a weak or forbidden transition, though not one that parity forbids, and can shrink the spread between polarisations. r²SCAN+rVV10 misplaces the f levels of La, so the transitions from or to them are unreliable.", "The onsets share the error of HSE06's gap. In our tests on 150 semiconductors to which it gave 1 to 4 eV, HSE06 missed the measured gap by 0.3 eV on average, and was up to about 1 eV too narrow in ionic ones.", "Coordinates of k are in the reciprocal axes of the conventional cell.", "The remaining notes are on the crystal's structure and ground state.", "Without spin–orbit coupling, a narrow gap in r²SCAN+rVV10 of a compound of Sb, Te, Hg or Tl can be too wide as well as too narrow."], "caution": "Some of these results are doubtful; see the notes after them.", "values": {"refractive_index_at_long_wavelengths": 2.48, "electronic_permittivity": 6.15, "refractive_index_at_589_nm": 2.71, "refractive_index_at_589_nm_by_polarisation": {"at 31° from a": 2.65, "along b": 2.69, "at 12° from c": 2.79}, "birefringence_at_long_wavelengths": 0.078, "birefringence_at_589_nm": 0.137, "abbe_number": null, "onset_of_direct_absorption_at_1_per_μm_eV": 2.53, "onset_above_band_gap_eV": 1.37, "onset_of_direct_absorption_at_10_per_μm_eV": 3.1, "direct_absorption_at_589_nm_per_μm": 0.43, "efficiency_of_an_ideal_solar_cell_0.5_μm_thick_by_direct_absorption_percent": 6.6}, "structure": {"cell": {"a": 7.742, "b": 4.558, "c": 8.007, "beta": 108.89}, "sites": [["Tl", "1a", 0, 0, 0], ["Ba", "1e", 0.5, 0.5, 0], ["Ba", "1g", 0.5, 0, 0.5], ["La", "1f", 0, 0.5, 0.5], ["Se", "2m", 0.2314, 0, 0.7302], ["Se", "2n", 0.2399, 0.5, 0.2691]], "relaxed_in": "r²SCAN+rVV10", "starting_structure": "a calculated one from the Alexandria database"}, "ground_state": {"method": "r²SCAN+rVV10", "program": "dft", "energy_above_hull_meV_per_atom": 56, "magnetic_order": "none"}, "notes_on_the_results": {"notes": ["Every transition is moved up by 0.35 eV, which makes the least direct gap 1.80 eV, as in HSE06. The band gap in HSE06 is 1.16 eV, and without phonons nothing is absorbed between the two.", "The transition across r²SCAN+rVV10's least direct gap, at a point near k = (0.14, 0, −0.41), is weak: its Kane energy 2|p|²/m is 0.03 eV, as a mean over polarisations. The first transition at that point whose mean Kane energy is 1 eV or more lies 1.70 eV higher.", "Direct absorption that is under 1 per μm, but can still matter in a thick piece, begins at the least direct gap of 1.80 eV.", "Some polarisation reaches 1 per μm at 2.49 eV, and at 2.76 eV all of them do, a spread of 0.26 eV. The first polarisation lies along b and the last nearly perpendicular to the bc plane, 90° apart.", "Up to 9 eV, the mean ε₂, smoothed by 0.1 eV, has a peak of 11 at 5.9 eV.", "Light of 589 nm lies above the direct gap, so the index there is the real part of a complex one, which we haven't tested and which can change fast with the wavelength. The mean index rises by 0.2644 from 656 to 486 nm, for an Abbe number of 6.5, which doesn't count, since the crystal absorbs at or near those wavelengths.", "Sunlight (AM1.5G) offers 42.0 mA/cm² above the band gap of 1.16 eV, of which a film 500 nm thick on a mirror, with no reflection at its front, absorbs 8.8 by direct transitions. With only the radiative loss of a perfect absorber with that gap, a film's efficiency would be 6.6%. With so indirect a gap a real film also absorbs with a phonon's help, as silicon does, and could be far more efficient."]}, "run_times": {"this_property": ["HSE06 single point with band energies (8 atoms, 54 k-points, bands at 6 k-points): 15 s on 16 vCPUs (AMD EPYC).", "r²SCAN+rVV10 single point with independent-particle optics (8 atoms, 120 k-points, 60-point k-mesh for the optics, 123 bands, k·p interpolation between the k-points): 83 s on 4 vCPUs (Intel Xeon).", "r²SCAN+rVV10 single point with independent-particle optics (8 atoms, 120 k-points, 1 k-point for the optics, 36 empty bands): 46 s on 4 vCPUs (Intel Xeon).", "Together these used 13 vCPU-minutes."]}}